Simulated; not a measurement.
{"material": "amorphous Zr₅₉Si₃₁La₁₀ oxide", "family": "amorphous high-κ oxides", "design": {"base": "Zr", "second": "La", "second_percent": 10, "third": "Si", "third_percent": 31, "fourth": null, "fourth_percent": 0, "nitrogen": 0}, "nominal_atomic_percent": {"La": 3.39, "O": 66.1, "Si": 10.51, "Zr": 20.0}, "method": "One cell of this glass, which learned potentials quenched from the melt and DFT then relaxed. One cell's values scatter about the glass's. Springs kept the hot anions from pairing. So fast a quench leaves more disorder than a real glass has, and the composition may really crystallise or unmix. VASP then calculated the cells in r²SCAN+rVV10 at one k-point, without spin. A cell counts as relaxed if no force is over 0.15 eV/Å. A learned potential proposes how the ions follow a strain or a field, and directions in which it slides are pinned. That can leave one cell's modulus a fifth too high. The moduli are Voigt's averages, an upper bound. Neighbours are counted within 1.32 times the cation's usual distance to its three nearest anions, and their means are over the cations. The mean bond length averages each kind of bond's median. The formation energy is from the elements' crystals and molecules, whose runs had their own cutoff and k-meshes, with no correction. The electrons' responses are plain r²SCAN's. The spectrum is of independent electrons on a finer mesh, with the empty bands raised by HSE06's shift. Tauc's line is fitted where α is 30,000 to 200,000 per cm, and no gap is given where it ends well below the cells' lowest transitions. The index is at 633 nm, from ε∞ in a finite field, with that spectrum's dispersion.", "check_against_measurements": {"summary": "Against measurements on dense films and bulk glasses of oxides and oxynitrides, this method's mean error, and its root-mean-square error in a change, were: density 1% low and 5% (45 cases); Young's modulus 18% low and 21% (29 cases); index 1% high and 3% (34 cases); dielectric constant κ 3% low and 37% (76 cases); Tauc gap 13% low and 23% (31 cases, and 1 with no value). Over amorphous materials of all sorts, they were 1% high and 2% for 50 bond lengths, and 1% high and 13% for 53 coordination numbers. No formation energy or thermal conductivity was compared.", "properties": {"density": {"bar": "met", "least_change_taken_as_resolved": "12%"}, "Young's modulus": {"bar": "missed, with an error in a change of 21% (23% among films), against a bar of 11% and 64% for predicting no change", "least_change_taken_as_resolved": "26%"}, "refractive index": {"bar": "missed, with an error in a change of 4.1% among films, against a bar of 3.5% and 19% for predicting no change", "least_change_taken_as_resolved": "7%"}, "dielectric constant κ": {"bar": "missed, with an error in a change of 37% (45% among films), against a bar of 15% and 90% for predicting no change", "least_change_taken_as_resolved": "57%"}, "Tauc gap": {"bar": "missed, with an error in a change of 23%, against a bar of 9% and 39% for predicting no change", "least_change_taken_as_resolved": "26%"}, "mean bond length": {"bar": "missed, with an error in a change of 2.7% among films, against a bar of 2% and 22% for predicting no change", "least_change_taken_as_resolved": "4%"}, "mean coordination number": {"bar": "missed, with an error in a change of 13% (15% among films), against a bar of 10% and 69% for predicting no change", "least_change_taken_as_resolved": "17%"}}}, "known_limit": "In the comparison with measurements, five of nine films with much La or Zr had a calculated κ of 1.6 to 1.8 times the measured one, though two of LaLuO₃ had a third too little. So a rise in κ that comes from adding either may not be real.", "atoms_in_the_cell": {"La": 4, "O": 68, "Si": 11, "Zr": 20}, "density_g_per_cm3": 4.731, "youngs_modulus_gpa": 114.575, "mean_coordination": 5.771, "mean_bond_length_angstrom": 2.08, "formation_energy_ev_per_atom": -3.465, "static_dielectric_constant": 16.515, "refractive_index": 1.973, "tauc_gap_ev": 5.411, "bulk_modulus_gpa": 93.129, "shear_modulus_gpa": 44.239, "electronic_dielectric_constant": 3.785, "hse06_gap_between_levels_at_gamma_ev": 5.251, "failures": [], "structure_from_the_learned_potential": {"cubic_cell_side_angstrom": 11.015, "positions_angstrom": {"La": [[3.665, 5.936, 5.199], [1.637, 6.511, 8.756], [0.254, 10.476, 0.357], [6.636, 3.508, 10.81]], "O": [[7.732, 3.179, 8.76], [4.178, 3.429, 0.769], [2.712, 4.398, 9.756], [2.195, 1.231, 10.322], [4.353, 9.992, 6.153], [1.199, 4.868, 4.798], [2.386, 4.892, 7.08], [10.739, 4.257, 2.783], [6.251, 10.992, 8.183], [5.997, 5.815, 10.714], [7.315, 4.586, 5.2], [4.453, 10.036, 9.81], [5.69, 6.332, 6.541], [5.669, 9.869, 2.742], [0.474, 0.228, 8.688], [6.889, 10.569, 10.718], [1.493, 2.598, 8.044], [10.886, 5.049, 8.243], [10.848, 2.134, 10.269], [4.674, 3.865, 6.112], [8.881, 0.855, 8.443], [5.196, 4.27, 8.622], [9.249, 7.169, 10.06], [8.681, 5.747, 3.615], [1.527, 7.011, 3.227], [7.226, 7.674, 1.184], [3.376, 5.878, 0.917], [2.5, 8.024, 5.67], [1.634, 3.777, 1.129], [5.018, 1.173, 4.453], [3.983, 8.093, 1.899], [3.544, 10.56, 1.254], [7.608, 5.644, 8.069], [10.6, 8.04, 4.667], [7.285, 10.632, 5.125], [9.677, 9.802, 9.618], [0.025, 1.349, 2.05], [7.188, 2.097, 6.64], [10.976, 7.688, 7.883], [10.065, 5.484, 5.88], [3.13, 10.007, 3.685], [9.77, 2.808, 6.954], [6.814, 8.215, 9.041], [9.783, 6.927, 1.733], [5.603, 1.556, 1.727], [8.326, 7.748, 6.181], [9.198, 9.283, 1.165], [10.643, 10.6, 4.097], [9.844, 10.09, 6.858], [6.893, 2.493, 3.715], [8.561, 3.063, 1.534], [0.688, 6.572, 0.078], [3.483, 4.401, 3.436], [3.901, 1.494, 6.825], [3.089, 1.899, 2.842], [9.748, 4.839, 11.01], [8.643, 0.345, 2.703], [2.198, 8.733, 10.539], [2.604, 9.242, 8.052], [5.153, 1.485, 10.096], [1.65, 2.342, 5.072], [6.124, 4.579, 2.131], [1.801, 10.421, 5.787], [9.731, 2.217, 4.184], [8.166, 8.314, 3.566], [1.091, 9.202, 2.029], [4.013, 7.446, 9.143], [5.596, 6.727, 3.686]], "Si": [[2.933, 4.4, 0.323], [1.022, 1.666, 9.262], [8.584, 8.053, 2.039], [5.742, 0.007, 9.691], [10.047, 0.902, 3.298], [4.125, 9.643, 2.443], [2.893, 9.385, 6.473], [8.48, 2.21, 7.706], [3.39, 8.924, 9.443], [10.076, 6.385, 0.174], [9.987, 10.71, 8.308]], "Zr": [[8.013, 8.919, 10.424], [10.711, 6.067, 3.998], [0.377, 3.962, 6.636], [10.469, 3.25, 0.902], [5.005, 3.039, 3.035], [2.042, 7.501, 1.328], [7.19, 6.586, 4.881], [3.04, 0.897, 4.963], [1.219, 9.073, 4.103], [3.536, 3.39, 7.775], [8.47, 3.679, 3.502], [6.538, 4.147, 7.001], [9.023, 9.405, 5.214], [1.684, 3.453, 3.348], [5.874, 6.547, 8.763], [3.747, 1.362, 0.639], [5.802, 0.463, 6.356], [9.509, 6.495, 7.642], [5.492, 6.429, 1.6], [6.743, 0.457, 3.192]]}}, "structure_relaxed_by_dft": {"cubic_cell_side_angstrom": 10.985, "positions_angstrom": {"La": [[3.614, 5.934, 5.154], [1.635, 6.501, 8.698], [0.296, 10.447, 0.353], [6.646, 3.464, 10.839]], "O": [[7.724, 3.148, 8.77], [4.187, 3.454, 0.766], [2.72, 4.374, 9.692], [2.19, 1.234, 10.298], [4.363, 9.939, 6.154], [1.172, 4.847, 4.758], [2.378, 4.891, 7.025], [10.692, 4.278, 2.732], [6.224, 10.984, 8.188], [5.985, 5.767, 10.674], [7.26, 4.594, 5.151], [4.496, 9.954, 9.863], [5.644, 6.339, 6.507], [5.659, 9.851, 2.706], [0.504, 0.221, 8.644], [6.924, 10.569, 10.708], [1.49, 2.602, 8.006], [10.845, 5.045, 8.201], [10.804, 2.121, 10.214], [4.671, 3.827, 6.011], [8.861, 0.806, 8.431], [5.18, 4.268, 8.54], [9.217, 7.123, 10.004], [8.631, 5.771, 3.594], [1.545, 6.998, 3.255], [7.203, 7.639, 1.162], [3.351, 5.875, 0.879], [2.468, 7.996, 5.726], [1.635, 3.742, 1.097], [5.014, 1.153, 4.444], [3.961, 8.075, 1.867], [3.501, 10.556, 1.257], [7.58, 5.606, 7.992], [10.548, 8.029, 4.635], [7.257, 10.599, 5.112], [9.698, 9.739, 9.587], [0.07, 1.391, 2.081], [7.185, 2.076, 6.63], [10.937, 7.692, 7.861], [10.005, 5.453, 5.84], [3.13, 9.964, 3.691], [9.75, 2.776, 6.958], [6.809, 8.177, 9.001], [9.757, 6.904, 1.717], [5.586, 1.589, 1.757], [8.292, 7.756, 6.171], [9.183, 9.258, 1.154], [10.665, 10.613, 4.125], [9.855, 10.063, 6.817], [6.899, 2.472, 3.75], [8.532, 3.001, 1.533], [0.683, 6.512, 0.058], [3.447, 4.401, 3.386], [3.878, 1.482, 6.811], [3.08, 1.891, 2.85], [9.66, 4.801, 10.983], [8.664, 0.346, 2.742], [2.179, 8.71, 10.541], [2.612, 9.267, 8.081], [5.125, 1.477, 10.116], [1.636, 2.346, 5.072], [6.15, 4.563, 2.169], [1.81, 10.407, 5.799], [9.74, 2.275, 4.191], [8.115, 8.319, 3.546], [1.079, 9.176, 2.046], [3.995, 7.412, 9.133], [5.551, 6.721, 3.658]], "Si": [[2.929, 4.391, 0.292], [1.03, 1.663, 9.224], [8.553, 8.036, 2.028], [5.736, 0.012, 9.707], [10.059, 0.937, 3.331], [4.109, 9.621, 2.425], [2.889, 9.367, 6.498], [8.466, 2.177, 7.717], [3.39, 8.896, 9.461], [10.039, 6.342, 0.156], [9.995, 10.654, 8.279]], "Zr": [[8.003, 8.894, 10.377], [10.667, 6.064, 3.974], [0.361, 3.934, 6.582], [10.434, 3.223, 0.885], [5.009, 3.046, 3.101], [2.014, 7.462, 1.338], [7.133, 6.602, 4.871], [3.029, 0.9, 4.955], [1.206, 9.064, 4.122], [3.524, 3.383, 7.714], [8.431, 3.707, 3.481], [6.53, 4.101, 6.951], [8.989, 9.397, 5.193], [1.652, 3.432, 3.324], [5.846, 6.508, 8.715], [3.706, 1.405, 0.688], [5.795, 0.44, 6.346], [9.47, 6.484, 7.625], [5.469, 6.403, 1.579], [6.742, 0.461, 3.173]]}}, "run_times": ["melt and quench on the learned potential PET-MAD-S 1.6 (with VASP's single points, to correct its pressure), 6 runs (98 to 103 atoms): 5,881 to 10,558 s each on 4 vCPUs (AMD EPYC).", "r²SCAN+rVV10 relaxation in VASP, 6 runs (98 to 103 atoms): 426 to 1,078 s each on 16 vCPUs (AMD EPYC).", "r²SCAN response to a field in VASP, 4 runs (98 to 103 atoms): 1,697 to 3,085 s each on 16 vCPUs (AMD EPYC).", "r²SCAN+rVV10 force constants in VASP, 4 runs (98 to 103 atoms): 647 to 1,164 s each on 16 vCPUs (AMD EPYC).", "r²SCAN+rVV10 elastic constants in VASP, 6 runs (98 to 103 atoms): 601 to 1,430 s each on 16 vCPUs (AMD EPYC, Intel Xeon).", "HSE06 levels in VASP, 4 runs (98 to 103 atoms): 223 to 343 s each on 16 vCPUs (AMD EPYC).", "r²SCAN optical spectrum in VASP, 4 runs (98 to 103 atoms): 633 to 920 s each on 16 vCPUs (AMD EPYC, Intel Xeon)."]}